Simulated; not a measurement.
{"material": "amorphous SiO₂/largely crystalline HfO₂ with an oxide layer of 75% Ti and 25% Nb", "family": "dipole layers between amorphous silica and largely crystalline hafnia", "design": {"dopant": "Ti", "codopant": "Nb", "share": 25}, "added_cations_1e14_per_cm2": {"Nb": 1.81, "Ti": 5.44}, "method": "Learned potentials made this structure. NEP89 quenched the two films, and PET-MAD relaxed them, and then, with every mass set to 25 u, melted the middle of the stack at 5000 K, held it at 3200 K for 4.5 ps, cooled it to 1400 K in 9 ps and then to 100 K, and relaxed it. r²SCAN at 500 eV (PAW, Γ point, dipole correction) then relaxed it for up to 12 steps, towards 0.12 eV/Å. Atoms tagged 0 stayed where the potentials put them, and those tagged 2 moved as one body. The undoped stacks' and crystalline oxides' values were calculated beforehand in the DFT code, with the same PAW files. A threshold shift is the vacuum step of a blank, which is the same stack with a layer of HfO₂, less this stack's.", "check_against_measurements": "This method missed its check: for six elements, differences between mean shifts were 0.32 V off, where 0.25 was allowed and predicting no change gives 0.44. That supports a large change's direction, and not its size. The other quantities are unchecked. No measured shift was compared for Nb. Measured with Ti alone, in other stacks: about +0.25 V for 1 nm of its oxide (Maeng et al., Applied Physics Letters 96, 082905, 2010).", "limits": "There is no silicon channel, gate metal or fixed charge, and the layer was put at the interface by hand. The potentials have no explicit long-range electrostatics. PET-MAD's energies favour large dipoles more than r²SCAN's do, so it probably exaggerates differences between layers. The slab's free faces can set its gap. The melt's height is fixed by an assumed volume for each oxide, which the added thickness mostly repeats.", "note": "This is one small glass. Its step scatters from glass to glass by 0.6 to 1.2 V, depending on the layer, so only the mean of many is a prediction. A state's shares are as the DFT code divides it among the atoms, and another division would give other shares.", "zero_of_the_shifts": "The blank only adds HfO₂ to HfO₂, which should shift nothing, yet its vacuum step lies 0.26 ± 0.05 V from that of the stack with no layer, for an unknown cause. So the zero of these shifts is unsure by about that much, and those from the blank were mostly more negative than the measured ones. This layer's mean shift is negative from the blank and positive from the stack with no layer, so the calculation doesn't show which way it moves a threshold.", "threshold_shift_of_all_cells_V": {"mean": -0.107, "standard_error": 0.066, "cells": 125, "mean_from_the_stack_with_no_layer": 0.155}, "r2SCAN": {"vacuum_step_hafnia_less_silica_eV": -0.806, "slab_gap_eV": 2.967, "highest_filled_state_shares": {"O": 0.94, "Si": 0.0, "Hf": 0.05, "Ti": 0.01, "Nb": 0.0}, "lowest_empty_state_shares": {"O": 0.2, "Si": 0.01, "Hf": 0.01, "Ti": 0.74, "Nb": 0.04}, "threshold_shift_V": -0.484, "largest_force_left_eV_per_angstrom": 0.444, "dopants": {"Nb": {"effective_coordination_number": 5.31, "oxygen_bond_angstrom": 1.956, "share_of_its_oxygens_on_Si": 0.0, "share_of_its_oxygens_on_Hf": 0.82}, "Ti": {"effective_coordination_number": 3.97, "oxygen_bond_angstrom": 1.828, "share_of_its_oxygens_on_Si": 0.3, "share_of_its_oxygens_on_Hf": 0.4}}, "Si_O_Si_bridges": 43, "oxygens_on_one_Si": 10, "O_O_bonds": 0}, "structure_from_the_learned_potentials": {"cell_angstrom": [10.5, 10.5, 29.0], "elements": "O Si O Si O O O Si Si Si Si O O O O O O O Si O O O O O O O O Si Si O O O Si Si Si Si O O O O O Si O Si Si O O Si O O O Si Si Si O O Si O O O O O O O O O O Si Si O O Si O O O Hf Hf O O O O Hf Hf O O Hf O O O Hf Hf O Hf O O O O O O Hf Hf Hf O Hf Hf O O O O O O O O O Hf Hf Hf O O O O Hf Hf O O O Hf O O Hf O Hf Hf O Hf O O O O Hf O O O O Ti O O O Nb Ti O O O Nb Ti O O O O O O O O Ti Ti O Ti O O", "tags": "0001110010001000011100110010001011000011000011100001111111001111101111101221112211222212211111211122221112111111111222212222221111212121221222221111111111111111111111111", "positions_angstrom": [[5.39, 8.342, 5.687], [2.246, 3.444, 5.77], [2.34, 6.485, 7.755], [2.122, 6.946, 14.269], [9.08, 5.474, 10.403], [6.462, 9.276, 12.453], [1.194, 2.421, 5.053], [0.856, 8.887, 6.269], [7.745, 4.754, 9.903], [4.861, 2.137, 6.385], [2.404, 6.354, 6.126], [0.125, 1.775, 7.378], [9.78, 9.545, 10.251], [1.341, 10.381, 5.832], [5.27, 7.155, 8.002], [6.27, 3.005, 6.397], [5.158, 4.375, 8.245], [3.202, 3.46, 9.89], [0.251, 2.868, 12.746], [5.515, 6.95, 12.461], [3.773, 2.955, 5.478], [7.704, 4.504, 8.281], [8.577, 10.416, 12.912], [3.904, 5.717, 10.907], [3.962, 6.274, 5.757], [1.108, 8.76, 7.866], [2.321, 7.692, 10.163], [6.443, 4.4, 7.25], [5.823, 9.786, 6.3], [7.312, 9.922, 5.711], [7.515, 0.129, 10.399], [1.628, 7.661, 5.531], [5.381, 5.597, 11.535], [6.329, 2.874, 11.464], [0.986, 2.712, 8.358], [5.941, 8.342, 8.858], [6.418, 5.698, 6.258], [5.719, 9.681, 7.929], [9.723, 4.088, 12.778], [8.143, 5.236, 18.188], [4.353, 1.982, 7.936], [0.433, 1.247, 5.875], [5.031, 0.62, 5.827], [8.786, 10.09, 6.264], [2.38, 2.365, 10.756], [5.153, 8.472, 10.262], [3.955, 9.163, 12.539], [1.553, 7.498, 8.768], [9.752, 8.802, 6.001], [9.444, 0.815, 5.412], [1.853, 4.984, 5.435], [2.483, 6.43, 11.21], [0.054, 5.33, 9.792], [5.197, 8.448, 11.861], [3.232, 1.126, 11.343], [0.59, 2.442, 14.273], [7.244, 0.14, 12.007], [5.475, 2.468, 10.173], [0.121, 3.906, 9.005], [8.699, 10.322, 7.88], [7.55, 8.318, 9.152], [6.491, 5.695, 10.358], [5.633, 4.148, 12.259], [0.162, 6.685, 8.941], [1.415, 1.758, 9.597], [2.088, 3.343, 7.369], [1.22, 5.459, 10.918], [8.424, 9.698, 9.356], [4.53, 3.116, 9.048], [7.704, 3.4, 10.801], [6.524, 1.548, 12.38], [5.295, 6.881, 6.4], [2.151, 8.462, 14.861], [7.788, 0.558, 23.943], [7.459, 9.308, 22.13], [4.877, 6.096, 19.768], [9.402, 5.58, 13.993], [8.847, 0.41, 19.888], [10.228, 0.563, 23.892], [4.931, 9.314, 21.933], [3.67, 0.35, 19.708], [1.803, 4.154, 18.239], [1.097, 4.058, 22.418], [2.536, 4.057, 23.945], [4.978, 7.563, 23.892], [8.933, 5.808, 23.518], [0.617, 6.361, 14.169], [7.787, 4.058, 23.947], [2.21, 2.308, 22.131], [9.834, 2.369, 19.854], [4.486, 5.656, 16.455], [8.414, 10.452, 17.182], [7.626, 3.649, 16.893], [6.175, 0.622, 20.298], [2.537, 0.557, 23.944], [3.151, 1.243, 14.152], [1.682, 3.121, 12.0], [0.653, 2.378, 18.3], [7.46, 2.31, 22.131], [3.682, 5.808, 23.519], [3.683, 9.307, 23.518], [6.347, 4.06, 22.42], [8.033, 2.12, 15.564], [9.853, 5.634, 19.879], [10.228, 9.142, 19.791], [2.209, 9.308, 22.13], [3.521, 5.284, 18.23], [10.077, 10.298, 15.134], [3.628, 7.616, 19.938], [8.843, 4.989, 15.787], [6.448, 9.438, 18.396], [5.59, 4.113, 20.166], [8.42, 2.395, 18.342], [0.946, 4.189, 20.21], [4.878, 2.267, 19.767], [1.096, 0.558, 22.419], [8.933, 2.309, 23.52], [10.228, 4.064, 23.889], [10.182, 2.315, 21.934], [0.632, 7.491, 20.366], [7.788, 7.558, 23.944], [1.097, 7.558, 22.416], [8.933, 9.308, 23.519], [2.537, 7.557, 23.943], [10.181, 9.317, 21.933], [10.181, 5.817, 21.933], [4.809, 9.17, 19.788], [0.851, 0.579, 20.291], [7.677, 7.513, 16.196], [0.918, 9.325, 16.151], [2.21, 5.807, 22.13], [2.027, 0.851, 18.655], [6.347, 7.558, 22.419], [3.105, 2.665, 18.959], [6.346, 0.558, 22.418], [9.07, 7.611, 18.907], [7.46, 5.807, 22.132], [10.228, 7.563, 23.889], [4.133, 9.105, 17.518], [3.682, 2.307, 23.52], [4.932, 2.314, 21.936], [4.977, 4.062, 23.891], [4.978, 0.56, 23.891], [4.931, 5.817, 21.935], [5.633, 8.5, 16.968], [3.044, 5.96, 15.132], [1.176, 10.012, 12.561], [0.246, 5.474, 18.041], [9.007, 6.678, 17.208], [2.03, 2.085, 15.35], [10.118, 1.706, 11.787], [10.427, 7.627, 16.43], [6.829, 9.662, 15.164], [7.4, 0.682, 18.638], [6.866, 7.948, 14.503], [2.412, 3.514, 16.339], [6.017, 1.958, 18.107], [5.494, 6.83, 17.835], [6.168, 7.549, 20.344], [5.323, 7.374, 15.309], [1.954, 0.681, 16.544], [0.911, 9.567, 18.219], [8.1, 6.982, 13.56], [2.896, 0.091, 12.789], [10.113, 10.431, 11.842], [5.862, 4.304, 16.283], [8.364, 0.362, 15.428], [8.881, 4.015, 20.366], [2.559, 6.952, 12.702]]}, "structure_after_r2SCAN": {"cell_angstrom": [10.5, 10.5, 29.0], "elements": "O Si O Si O O O Si Si Si Si O O O O O O O Si O O O O O O O O Si Si O O O Si Si Si Si O O O O O Si O Si Si O O Si O O O Si Si Si O O Si O O O O O O O O O O Si Si O O Si O O O Hf Hf O O O O Hf Hf O O Hf O O O Hf Hf O Hf O O O O O O Hf Hf Hf O Hf Hf O O O O O O O O O Hf Hf Hf O O O O Hf Hf O O O Hf O O Hf O Hf Hf O Hf O O O O Hf O O O O Ti O O O Nb Ti O O O Nb Ti O O O O O O O O Ti Ti O Ti O O", "tags": "0001110010001000011100110010001011000011000011100001111111001111101111101221112211222212211111211122221112111111111222212222221111212121221222221111111111111111111111111", "positions_angstrom": [[5.39, 8.342, 5.687], [2.246, 3.444, 5.77], [2.34, 6.485, 7.755], [2.014, 6.126, 14.193], [9.174, 5.498, 10.445], [6.008, 9.771, 12.25], [1.194, 2.421, 5.053], [0.856, 8.887, 6.269], [7.842, 4.822, 9.877], [4.861, 2.137, 6.385], [2.404, 6.354, 6.126], [0.125, 1.775, 7.378], [9.79, 9.31, 10.206], [1.341, 10.381, 5.832], [5.27, 7.155, 8.002], [6.27, 3.005, 6.397], [5.158, 4.375, 8.245], [3.302, 3.364, 10.044], [0.215, 2.38, 12.78], [5.647, 7.02, 12.436], [3.773, 2.955, 5.478], [7.704, 4.504, 8.281], [8.442, 10.131, 12.854], [4.058, 5.822, 10.723], [3.962, 6.274, 5.757], [1.108, 8.76, 7.866], [2.276, 7.66, 10.208], [6.443, 4.4, 7.25], [5.823, 9.786, 6.3], [7.312, 9.922, 5.711], [7.637, 0.176, 10.354], [1.628, 7.661, 5.531], [5.483, 5.676, 11.442], [6.442, 2.958, 11.416], [0.986, 2.712, 8.358], [5.941, 8.342, 8.858], [6.418, 5.698, 6.258], [5.719, 9.681, 7.929], [9.586, 3.463, 13.073], [7.676, 4.205, 18.195], [4.353, 1.982, 7.936], [0.433, 1.247, 5.875], [5.031, 0.62, 5.827], [8.786, 10.09, 6.264], [2.376, 2.259, 10.804], [5.132, 8.416, 10.236], [3.704, 8.779, 12.464], [1.553, 7.498, 8.768], [9.752, 8.802, 6.001], [9.444, 0.815, 5.412], [1.853, 4.984, 5.435], [2.578, 6.331, 11.166], [0.12, 5.32, 9.784], [5.146, 8.508, 11.834], [3.143, 0.969, 11.416], [0.605, 1.608, 14.165], [7.238, 0.235, 11.934], [5.605, 2.453, 10.136], [0.121, 3.906, 9.005], [8.699, 10.322, 7.88], [7.542, 8.312, 9.144], [6.617, 5.794, 10.31], [5.681, 4.224, 12.162], [0.173, 6.668, 8.918], [1.472, 1.751, 9.557], [2.088, 3.343, 7.369], [1.369, 5.325, 10.802], [8.455, 9.66, 9.338], [4.572, 3.09, 9.078], [7.805, 3.47, 10.751], [6.774, 1.72, 12.379], [5.295, 6.881, 6.4], [1.917, 7.489, 15.071], [7.24, -0.597, 23.973], [6.912, 8.153, 22.159], [4.348, 4.899, 19.831], [9.318, 4.991, 14.258], [8.298, -0.76, 19.761], [9.681, -0.592, 23.922], [4.383, 8.159, 21.963], [3.11, -0.819, 19.708], [1.271, 3.047, 18.348], [0.549, 2.903, 22.448], [1.989, 2.902, 23.975], [4.43, 6.408, 23.921], [8.386, 4.653, 23.548], [0.528, 5.707, 13.767], [7.24, 2.903, 23.977], [1.662, 1.153, 22.16], [9.224, 1.191, 19.828], [3.903, 4.304, 16.49], [7.705, 9.403, 16.976], [7.282, 2.618, 16.791], [5.65, -0.533, 20.328], [1.99, -0.598, 23.974], [3.153, 0.525, 14.345], [1.563, 2.929, 12.038], [0.087, 1.278, 18.3], [6.912, 1.154, 22.161], [3.134, 4.652, 23.549], [3.135, 8.152, 23.548], [5.799, 2.905, 22.45], [7.719, 1.139, 15.474], [9.365, 4.523, 19.894], [9.735, 8.064, 19.831], [1.662, 8.153, 22.16], [2.979, 4.126, 18.332], [9.703, 9.247, 15.127], [3.098, 6.407, 20.038], [8.49, 4.021, 15.84], [5.896, 8.226, 18.418], [5.069, 2.918, 20.197], [7.782, 1.294, 18.311], [0.453, 3.111, 20.246], [4.326, 1.071, 19.812], [0.548, -0.597, 22.449], [8.386, 1.154, 23.55], [9.681, 2.908, 23.918], [9.635, 1.16, 21.964], [0.078, 6.366, 20.388], [7.24, 6.403, 23.974], [0.55, 6.403, 22.446], [8.385, 8.153, 23.549], [1.99, 6.402, 23.972], [9.634, 8.162, 21.963], [9.633, 4.662, 21.963], [4.24, 7.982, 19.827], [0.304, -0.564, 20.29], [7.123, 6.608, 16.361], [0.461, 8.186, 16.151], [1.662, 4.652, 22.16], [1.496, -0.264, 18.654], [5.799, 6.403, 22.448], [2.536, 1.512, 19.041], [5.799, -0.597, 22.448], [8.59, 6.606, 18.874], [6.912, 4.652, 22.162], [9.681, 6.408, 23.919], [3.563, 7.74, 17.687], [3.135, 1.152, 23.55], [4.384, 1.159, 21.966], [4.43, 2.907, 23.921], [4.43, -0.595, 23.92], [4.383, 4.662, 21.965], [5.06, 7.108, 17.097], [2.706, 4.919, 15.008], [1.09, 9.586, 12.661], [-0.204, 4.432, 18.074], [8.48, 5.651, 17.245], [1.827, 1.1, 15.441], [10.168, 1.298, 11.67], [9.837, 6.419, 16.044], [6.683, 8.626, 14.612], [6.769, -0.516, 18.547], [6.461, 6.872, 14.542], [2.232, 2.538, 16.431], [5.328, 0.637, 18.102], [4.995, 5.443, 17.863], [5.634, 6.379, 20.351], [4.86, 6.316, 15.371], [1.52, -0.375, 16.54], [0.368, 8.43, 18.176], [7.791, 6.018, 13.663], [2.775, -0.224, 12.744], [10.049, 10.041, 11.873], [5.448, 3.139, 16.269], [7.999, -0.631, 15.254], [8.393, 2.883, 20.329], [2.72, 6.451, 12.758]]}, "run_times": ["melt and quench of 2 cells with the learned potential PET-MAD, 64 runs (169 atoms): 2,472 to 5,498 s each on 4 vCPUs (AMD EPYC, Intel Xeon).", "r²SCAN relaxation, 127 runs (169 atoms): 113 to 826 s each on 16 vCPUs (AMD EPYC, Intel Xeon).", "HSE06 single point, 4 runs (169 atoms): 507 to 950 s each on 16 vCPUs (AMD EPYC, Intel Xeon)."]}